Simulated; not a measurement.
{"formula": "Na4PdU3N8", "space_group": "C2/m", "property": "relaxed structure and formation energy", "method": {"name": "r²SCAN", "program": "dft", "known_error": "On compounds of Pa to Cm in our tests, with or without rVV10, it missed over 50 measured formation enthalpies by 0.07 to 0.08 eV per atom and 147 volumes by 2.2% on average. Its competing phases and elements may have used any of our builds. Put on one zero, their energies agreed within 0.13 meV per atom in nine of ten, but about one magnetic run in fifty ended in another state."}, "notes": ["A learned potential took the relaxation's first steps, and DFT finished it. No distortion of lower symmetry was looked for, except any that an order of spins or orbitals brings, so the crystal may be unstable against one.", "The values with spin–orbit coupling rest on a further run, with no atom moved. All the others leave it out. With Pa to Cm we haven't tested the coupling's effect on the formation energy against measurement, and it can differ much between functionals and between programs.", "The hull is built from a list of measured and predicted phases of these elements, in the same method. Most of those were relaxed by a learned potential and then loosely by DFT, which in a few left the potential's cell as it was.", "In our tests the cohesive energies of 22 transition metals missed by 0.4 eV per atom on average, and a compound carries its elements' errors in proportion.", "In our tests the cohesive energies of Th to Cm missed by up to 1 eV per atom.", "A label such as Na1 counts that element's sites, in the structure's order.", "The formation energy is relative to bcc Na, fcc Pd (ferromagnetic in r²SCAN, unlike the real metal; the moments lower that metal by about 10 meV per Pd atom), α-U and N₂ molecules.", "Our list of phases has no other structure of this formula, so none was compared.", "One of its competing phases is an azide, and r²SCAN makes azides too stable beside N₂. In our tests without dispersion, 11 metal azides all came out below their measured formation enthalpies (Gray and Waddington, 1956, Proc. R. Soc. Lond. A 235, 106), by 0.5 to 1.1 eV for each N₃ group. So an azide can seem stable though the real one would release energy by giving off N₂.", "In our tests against measurement, r²SCAN bound U₂N₃ too strongly, by 0.12 to 0.15 eV per atom, though it had UN's formation energy right.", "Uranium has no stable isotope, so this crystal is radioactive.", "With spin–orbit coupling a gap in r²SCAN is usually too narrow, so it needn't be nearer the real one than the gap without."], "caution": "Some of these results are doubtful; see the notes after them.", "values": {"formation_energy_eV_per_atom": -0.921, "energy_above_hull_meV_per_atom": 68, "cohesive_energy_eV_per_atom": 4.86, "band_gap_eV": 0.75, "density_g_per_cm3": 7.45, "volume_Å3_per_atom": 14.27, "magnetic_order": "none", "formation_energy_with_spin_orbit_eV_per_atom": -0.96, "band_gap_with_spin_orbit_eV": 0.63, "dimensions_of_bonding": 3, "is_polar": false, "nearest_neighbours_Å": {"U–N": 2.09, "Pd–N": 2.18, "Na–N": 2.37}, "neighbours": {"Na1 and Na3": "6 N at 2.51 to 2.97 Å [NaN₆ octahedron, uneven bonds, angles 79 to 101°]", "Na2": "6 N (2 at 2.37 and 4 at 2.56 Å) [NaN₆ octahedron, angles 75 to 105°]", "Pd": "6 N (4 at 2.18 and 2 at 2.93 Å) and 2 U at 3.27 Å [PdN₄ square, angles 80 to 100°]", "U1": "6 N (4 at 2.12 and 2 at 2.41 Å), 2 Pd at 3.27 Å, 6 Na (2 at 3.33 and 4 at 3.50 Å) and 4 U at 3.51 Å [UN₆ octahedron, uneven bonds, angles 77 to 103°]", "U2": "6 N (2 at 2.09, 2 at 2.19 and 2 at 2.31 Å), 4 U (2 at 3.27 and 2 at 3.51 Å), 6 Na (2 at 3.33 and 4 at 3.50 Å) and 2 Pd at 3.51 Å [UN₆ octahedron, uneven bonds, angles 78 to 102°]", "N1": "3 U (2 at 2.19 and 1 at 2.41 Å) and 3 Na (2 at 2.51 and 1 at 2.84 Å)", "N2": "2 U at 2.09 Å (103° apart), 3 Na (1 at 2.37 and 2 at 2.65 Å) and 1 Pd at 2.93 Å", "N3": "2 U at 2.12 and 2.31 Å, 1 Pd at 2.18 Å and 3 Na (1 at 2.56, 1 at 2.61 and 1 at 2.97 Å)"}, "shortest_distances_of_other_pairs_Å": {"Na–Na": 3.27, "Na–Pd": 3.33}, "lowest_mixture_of_other_formulas": [{"formula": "NaUN2", "space_group": "R-3m", "share_of_atoms": 0.708, "formation_energy_eV_per_atom": -1.274, "structure_is_from": "Alexandria"}, {"formula": "NaN3", "space_group": "C2/m", "share_of_atoms": 0.167, "formation_energy_eV_per_atom": -0.13, "structure_is_from": "the Materials Project"}, {"formula": "NaPd2", "space_group": "Fd-3m", "share_of_atoms": 0.094, "formation_energy_eV_per_atom": -0.176, "structure_is_by_analogy": true}, {"formula": "UN2", "space_group": "Fm-3m", "share_of_atoms": 0.031, "formation_energy_eV_per_atom": -1.558, "structure_is_from": "the Materials Project"}], "energy_above_that_mixture_meV_per_atom": 68}, "structure": {"cell": {"a": 12.425, "b": 6.549, "c": 6.656, "beta": 122.55}, "sites": [["Na", "2a", 0, 0, 0], ["Na", "2b", 0, 0.5, 0], ["Na", "4e", 0.25, 0.25, 0], ["Pd", "2c", 0, 0, 0.5], ["U", "2d", 0, 0.5, 0.5], ["U", "4f", 0.25, 0.25, 0.5], ["N", "4i", 0.2707, 0, 0.3056], ["N", "4i", 0.2772, 0, 0.7172], ["N", "8j", 0.0316, 0.256, 0.3282]], "relaxed_in": "r²SCAN", "before_relaxation": {"source": "a calculated one from the Alexandria database", "space_group": "C2/m", "cell": {"a": 12.462, "b": 6.593, "c": 6.722, "beta": 122.37}, "sites": [["Na", "2a", 0, 0, 0], ["Na", "2b", 0, 0.5, 0], ["Na", "4e", 0.25, 0.25, 0], ["Pd", "2c", 0, 0, 0.5], ["U", "2d", 0, 0.5, 0.5], ["U", "4f", 0.25, 0.25, 0.5], ["N", "4i", 0.2729, 0, 0.3088], ["N", "4i", 0.277, 0, 0.7161], ["N", "8j", 0.0327, 0.2565, 0.3293]]}}, "notes_on_the_results": {"notes": ["Through their 6 N, Na1 and Na3 each share edges with 6 Na, 2 Pd and 4 U, and corners with 6 U. Through its 6 N, Na2 shares edges with 6 Na and 6 U, and corners with 6 Pd. Through its 6 N, Pd shares edges with 6 Na and 6 U, and corners with 6 Na. Through its 6 N, each U shares edges with 6 Na, 2 Pd and 4 U, and corners with 6 Na.", "No moments survive from a start with parallel spins.", "Whether the band gap is direct is left open, since the calculated cell is nearly 2 copies of a smaller one, whose bands it folds together.", "At its size, the gap in r²SCAN is typically 20 to 40% too narrow, by our tests, and can be under half the real one."]}, "run_times": {"relaxation_and_ground_state": ["The learned potential PET-OMat, first guess at the structure, which DFT may not use (16 atoms): 8 s on 4 vCPUs (Intel Xeon).", "r²SCAN single point, 2 runs (16 atoms): 19 s (60 k-points) and 38 s (48 k-points, spin-polarised) on 4 vCPUs (Intel Xeon).", "r²SCAN single point, 2 runs (16 atoms): 14 s (6×6×6 k-mesh) and 23 s (180 k-points) on 16 vCPUs (Intel Xeon).", "r²SCAN relaxation (16 atoms, 75 k-points, 8 steps): 57 s on 16 vCPUs (Intel Xeon).", "r²SCAN single point with band energies (16 atoms, 120 k-points, bands at 152 k-points): 25 s on 16 vCPUs (Intel Xeon).", "r²SCAN single point with band energies, 2 runs (16 atoms, 120 k-points): 34 s (bands at 14 k-points) and 39 s (bands at 15 k-points) on 4 vCPUs (Intel Xeon).", "r²SCAN+SOC single point with band energies, 2 runs (16 atoms, 60 k-points): 19 s (bands at 13 k-points) and 26 s (with a search for the band edges over many further k-points) on 16 vCPUs (Intel Xeon).", "Together these used 53 vCPU-minutes."]}}